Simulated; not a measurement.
{"formula": "Cu3InO6", "space_group": "Cmmm", "property": "altermagnetism and spin splitting", "method": {"name": "r²SCAN", "program": "dft", "known_error": "Its classing of a given order agreed with a second analysis for all 137 antiferromagnets in our tests, so it is as sure as the calculated order and structure."}, "notes": ["The remaining notes are on the crystal's structure and ground state.", "r²SCAN can choose the wrong magnetic order, or give one to a crystal that really has none."], "caution": "The crystal's structure or ground state is in some doubt; see the notes after the results.", "structure": {"cell": {"a": 6.859, "b": 9.628, "c": 3.141}, "sites": [["Cu", "2a", 0, 0, 0], ["Cu", "4f", 0.25, 0.25, 0.5], ["In", "2b", 0.5, 0, 0], ["O", "4j", 0, 0.3475, 0.5], ["O", "8p", 0.1938, 0.1276, 0]], "relaxed_in": "r²SCAN", "starting_structure": "a calculated one from the Alexandria database"}, "values": {"is_altermagnet": false, "largest_spin_moment_within_a_sphere_μB": 0.92, "best_other_order_less_best_altermagnet_meV_per_magnetic_atom": -14}, "ground_state": {"method": "r²SCAN", "program": "dft", "energy_above_hull_meV_per_atom": 40, "magnetic_order": "antiferromagnetic"}, "notes_on_the_results": {"notes": ["In the calculated order, spins are opposed in all of the Cu2–Cu2 pairs at 3.14 Å and in none at 3.43 Å. An element's sites are numbered as they come in the structure. The real crystal's pattern can be another.", "It isn't an altermagnet, since a translation takes one spin's atoms to the other's, which makes the two spins' bands the same at every k-point. Of the orders that were searched, the best altermagnet lies 14 meV per magnetic atom higher. That compares the best order of each sort on the structure and k-points of the search's rougher runs, and so leaves out what each gains by relaxing.", "The remaining notes are on the crystal's structure and ground state.", "Without a U, the gap in r²SCAN of a compound with moments on an open d shell can be several times too narrow."]}}